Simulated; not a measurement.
{"formula": "Na3Cr2MoO6", "space_group": "C2/m", "property": "effective masses", "method": {"name": "r²SCAN+U without spin–orbit coupling or phonons, as the bare bands' conductivity masses, averaged over each edge's carriers at 300 K", "program": "The DFT code and BoltzTraP2 26.3.1", "known_error": "We have no test on magnets, whose masses depend strongly on the functional and the U."}, "notes": ["A carrier's mass is the harmonic mean over directions.", "The distance to the next band is the least at one k-point, among the states within 0.1 eV of the edge.", "A density-of-states mass is that of one band with both spins which would hold as many carriers.", "The moments are held in their order, which a real crystal may have lost at 300 K. Another order, even of nearly the same energy, can halve or double a heavy mass.", "These masses can depend strongly on the U, and with the same U two codes differed by a quarter in one of our tests. Real carriers in such a crystal may hop as small polarons, which are left out.", "Coordinates of k are in the reciprocal axes of the conventional cell.", "The remaining notes are on the crystal's structure and ground state.", "The gap in r²SCAN+U may be too narrow, but a U on Mo or W can also open a gap in a crystal that is really a metal.", "r²SCAN+U can choose the wrong magnetic order, or give one to a crystal that really has none."], "caution": "The crystal's structure or ground state is in some doubt; see the notes after the results.", "structure": {"cell": {"a": 5.265, "b": 9.122, "c": 5.616, "beta": 108.25}, "sites": [["Na", "2a", 0, 0, 0], ["Na", "4g", 0, 0.3336, 0], ["Cr", "4h", 0, 0.1668, 0.5], ["Mo", "2d", 0, 0.5, 0.5], ["O", "4i", 0.2181, 0, 0.7038], ["O", "8j", 0.2426, 0.325, 0.7028]], "relaxed_in": "r²SCAN+U (U = 1 eV on Cr and 2.7 eV on Mo)", "starting_structure": "a calculated one from the Alexandria database"}, "values": {"electron_mass_mₑ": 2.4, "electron_masses_by_direction_mₑ": {"at 4° from a": 2.1, "along b": 2.5, "at 4° from the normal to the ab plane": 2.6}, "electron_density_of_states_mass_mₑ": 2.4, "effective_density_of_conduction_states_at_300_K_per_cm3": 9.6e+19, "conduction_bottom_at": "near k = (0.73, 0, −0.29)", "distance_to_the_next_conduction_band_of_its_spin_eV": 0.23, "distance_to_the_conduction_bottom_of_the_other_spin_eV": 0.85, "hole_mass_mₑ": 2.8, "hole_masses_by_direction_mₑ": {"at 8° from a": 1.8, "along b": 3.0, "at 8° from the normal to the ab plane": 5.0}, "hole_density_of_states_mass_mₑ": 2.3, "effective_density_of_valence_states_at_300_K_per_cm3": 8.8e+19, "valence_top_at": "zone-boundary point k = (0, 1, 0)", "distance_to_the_next_valence_band_of_its_spin_eV": 0.13, "distance_to_the_valence_top_of_the_other_spin_eV": 0.42}, "ground_state": {"method": "r²SCAN+U", "program": "dft", "energy_above_hull_meV_per_atom": 5, "magnetic_order": "ferrimagnetic", "kind_of_order_is_decided_in_this_method": false}, "notes_on_the_results": {"notes": ["The remaining notes are on the crystal's structure and ground state.", "The magnetic order is undecided, since the lowest states are too close to rank with confidence.", "The gap depends on the order: in r²SCAN+U and on the same k-points, another state, with opposed spins and no net moment, has a gap that is 0.18 eV wider."]}, "run_times": {"this_property": ["r²SCAN+U single point with band energies, 6 runs (12 atoms, 288 k-points, spin-polarised): from 6 s (bands at 50 k-points) to 29 s (bands at 129 k-points) on 16 vCPUs, summing to 2.0 min.", "BoltzTraP2, band interpolation and Boltzmann transport (12 atoms, 7 bands, 441 irreducible k-points): 11 s on 4 vCPUs (AMD EPYC).", "Together these used 33 vCPU-minutes."]}}